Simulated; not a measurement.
{"formula": "Bi6MnTe10", "space_group": "R-3m", "property": "magnetocrystalline anisotropy and orbital moments", "method": {"name": "r²SCAN with spin–orbit coupling, in the projected form, by second variation", "program": "dft", "known_error": "On insulators with first-row d³ or high-spin d⁵ ions in our tests, it missed the measured anisotropy by up to 0.35 meV per magnetic atom. On eight of those in the DFT code, second variation missed by up to 0.13 meV, which was half of that crystal's measured value, and gave the wrong sign for one with a tiny anisotropy. r²SCAN has no unique form for spins that can tilt. On 60 random magnets with small cells, in the DFT code but with older PAW data and coarser k-meshes, the spin–orbit part in its multicollinear form, which we trust less, differed from the projected form's by a median of 21%, and had the other sign for 6. In the projected form, second variation came within 10% of self-consistent runs for 56 of the 58 of those that had both."}, "notes": ["These values belong to the calculated collinear order, which may well not be the real one, and another order would have others.", "With so heavy an element, second variation can be a third off a self-consistent result.", "The anisotropy is for 0 K, and includes the dipolar energy. We haven't tested the orbital moments against measurements.", "An element's sites are numbered as they come in the structure.", "The remaining notes are on the crystal's structure and ground state.", "The ground state's band edges weren't searched for again with spin–orbit coupling, so its gap with that may be too wide. The ground state's two gaps alone don't show whether spin–orbit coupling has inverted the bands.", "Without spin–orbit coupling, the gap in r²SCAN+rVV10 of a compound of Pb, Bi or Po can be far wider than the real one, as it is in PbTe and Bi₂Te₃.", "With spin–orbit coupling a gap in r²SCAN+rVV10 is usually too narrow, unless the bands are inverted, so it needn't be nearer the real one than the gap without.", "r²SCAN+rVV10 can choose the wrong magnetic order, or give one to a crystal that really has none."], "caution": "Some of these results are doubtful; see the notes after them.", "values": {"anisotropy_constant_MJ_per_m3": 0.007, "anisotropy_energy_meV_per_magnetic_atom": 0.025, "easy_axis": "c", "direction_is_clear_of_the_known_error": false, "spin_magnetisation_T": 0.1, "orbital_moments_μB": {"spins along c": {"Bi2": -0.003, "Mn": 0.025, "Te1": 0.002, "Te4": -0.007}, "spins along a": {"Bi2": -0.001, "Mn": 0.022, "Te1": 0.004, "Te4": -0.007}}}, "structure": {"cell": {"a": 4.361, "c": 104.449}, "sites": [["Bi", "6c", 0, 0, 0.2368], ["Bi", "6c", 0, 0, 0.2984], ["Bi", "6c", 0, 0, 0.4692], ["Mn", "3a", 0, 0, 0], ["Te", "6c", 0, 0, 0.0513], ["Te", "6c", 0, 0, 0.1162], ["Te", "6c", 0, 0, 0.181], ["Te", "6c", 0, 0, 0.348], ["Te", "6c", 0, 0, 0.4133]], "relaxed_in": "r²SCAN+rVV10", "starting_structure": "a guess, made by putting other elements into another crystal's structure, and relaxing or resizing it with learned potentials"}, "ground_state": {"method": "r²SCAN+rVV10", "program": "dft", "energy_above_hull_meV_per_atom": 4, "magnetic_order": "ferromagnetic", "kind_of_order_is_decided_in_this_method": false}, "notes_on_the_results": {"notes": ["Spin–orbit coupling is added to the collinear state by second variation. In r²SCAN the spin moments within atomic spheres are Mn 4.49, Te1 0.04 μB. Without spin–orbit coupling, and on a rough k-mesh, the gap is about 0.8 eV.", "The easy axis comes out as c. Spins at right angles to it, along a, cost 0.0251 meV per magnetic atom more, so K = 0.0070 MJ/m³, to within about 0.0042 from the k-points and their smearing. K is too near its error, so which direction is easier isn't settled.", "In meV per magnetic atom, the energy along a less that along c is made of +0.127 from spin–orbit coupling in second variation and −0.102 from the dipolar fields between the atoms (without a sample's shape). Half the change in each element's spin–orbit energy is Bi −0.012, Mn +0.076, Te +0.115. That splits what two elements cause together equally between them, and would add up to the first part if second order were exact. Here the shares add up to +0.178, which is far from it, so they are at best a rough guide to which element causes the anisotropy.", "Orbital moments are means over a site's atoms, projected on orthogonalised (Löwdin) atomic orbitals, in second variation, and positive where parallel to the atom's spin.", "The anisotropy field 2|K|/M would be 0.173 T and the hardness 0.92, but no field, magnetic hardness or energy product is given as a value, since K's sign isn't settled.", "The dipolar part is summed over the spin density of the run without spin–orbit coupling. It leaves out each atom's field on itself, taking an atom to be all the points that lie nearest to it. With touching spheres as the atoms, it would be −0.101 meV per magnetic atom, in place of −0.102.", "In its projected form, r²SCAN sees the spin density only along the direction that is being tested, so a tilt of the spins away from that direction has no exchange field.", "The finest k-mesh has 1,323 points, with a smearing of 0.05 eV. The directions are compared by their free energies at that smearing. Summing the second variation by tetrahedra, which have no smearing but converge more slowly with the k-mesh, would make the whole energy along a less that along c +0.0279 meV per magnetic atom, in place of +0.0251. The PAW data and the cutoff, of 528 eV, are the defaults of the DFT code.", "The remaining notes are on the crystal's structure and ground state.", "The magnetic order is undecided, since the lowest states are too close to rank with confidence."]}, "run_times": {"this_property": ["r²SCAN single point (17 atoms, 49 k-points, spin-polarised): 32 s on 8 vCPUs (Intel Xeon).", "NumPy and SciPy, dipolar sum over the spin density: 20 s on 8 vCPUs (Intel Xeon).", "r²SCAN single point with force-theorem magnetic anisotropy, continued from the converged state, 3 runs (17 atoms, 49 k-points, spin-polarised): from 90 s to 6.5 min (1,323-point k-mesh for the non-self-consistent bands) on 8 vCPUs (Intel Xeon), summing to 12 min.", "Together these used 1.7 vCPU-hours."]}}